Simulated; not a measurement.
{"material": "amorphous Co₇₂Hf₁₅Al₇Cr₆", "nominal_atomic_percent": {"Al": 7.0, "Co": 72.0, "Cr": 6.0, "Hf": 15.0}, "how_its_cells_were_made": "The learned potential PET-OMat-S 1.0 cooled 4 melts of about 100 atoms (starting temperature 2000 to 2200 K) at 22 to 25 K/ps, with its pressure corrected to DFT's, to 45% of their starting temperature, and then to 300 K in a few ps. VASP, in r²SCAN at one k-point, with collinear spin from a ferromagnetic start, then relaxed each glass's atoms and volume at 0 K. So fast a quench leaves more disorder than a real glass has, and the composition may really crystallise or unmix.", "cell": "Number 2 of 3. One cell's values scatter about the glass's.", "atoms_in_the_cell": {"Al": 7, "Co": 73, "Cr": 6, "Hf": 15}, "structure": {"method": "A learned potential's quench, relaxed in r²SCAN by VASP.", "cubic_cell_side_angstrom": 10.862, "positions_angstrom": {"Al": [[3.9, 5.87, 6.12], [1.27, 6.62, 1.46], [6.16, 3.22, 5.12], [1.57, 0.68, 9.52], [5.2, 2.53, 0.05], [2.8, 4.66, 8.51], [7.75, 2.39, 9.85]], "Co": [[3.82, 3.54, 5.04], [7.67, 4.43, 0.37], [9.89, 3.95, 10.08], [7.79, 8.44, 0.1], [8.15, 4.48, 3.31], [3.6, 5.88, 1.85], [9.67, 0.55, 2.91], [1.56, 3.26, 4.35], [0.5, 0.33, 0.94], [4.04, 9.59, 0.75], [4.33, 7.68, 4.43], [1.7, 10.46, 6.04], [5.08, 0.79, 1.55], [3.2, 4.12, 0.12], [9.97, 9.82, 6.86], [1.75, 4.8, 6.22], [8.57, 3.86, 5.78], [10.36, 7.74, 7.91], [7.67, 6.4, 1.59], [9.59, 7.33, 5.75], [1.06, 9.99, 3.41], [6.49, 5.11, 6.99], [0.84, 3.09, 8.71], [3.48, 2.37, 9.16], [6.11, 7.38, 6.28], [1.06, 1.71, 2.65], [10.05, 2.81, 3.96], [3.4, 9.83, 4.69], [5.56, 9.67, 5.45], [2.75, 1.23, 4.41], [4.85, 6.21, 8.27], [10.11, 1.51, 9.93], [9.37, 2.7, 7.97], [8.06, 4.65, 8.74], [5.63, 1.57, 8.52], [0.02, 0.9, 7.58], [6.57, 3.07, 2.19], [5.3, 8.52, 9.67], [2.93, 1.38, 0.58], [10.78, 3.05, 6.2], [0.35, 0.97, 4.88], [8.2, 6.68, 7.6], [7.79, 5.98, 5.2], [2.86, 8.25, 2.71], [2.77, 9.22, 9.63], [4.25, 0.17, 9.88], [7.71, 9.26, 6.4], [5.27, 9.78, 3.03], [7.89, 2.02, 3.98], [7.74, 9.28, 2.23], [7.24, 0.76, 2.11], [9.94, 5.4, 1.78], [8.96, 0.13, 0.61], [8.83, 7.04, 3.39], [4.63, 3.67, 7.21], [5.94, 10.14, 7.88], [5.27, 1.2, 3.88], [6.86, 8.08, 4.12], [7.68, 8.63, 8.67], [0.81, 7.74, 9.98], [1.02, 5.22, 10.33], [1.72, 9.17, 0.83], [7.13, 2.85, 7.39], [7.31, 10.57, 4.14], [8.19, 0.48, 8.23], [1.26, 9.33, 7.96], [9.14, 1.25, 5.93], [5.45, 4.96, 0.93], [0.4, 7.61, 3.46], [3.21, 0.08, 7.83], [2.05, 6.91, 8.09], [1.13, 4.26, 2.19], [5.7, 4.15, 9.26]], "Cr": [[6.84, 0.79, 6.17], [2.5, 5.72, 3.93], [3.0, 10.82, 2.44], [1.12, 2.79, 0.25], [6.54, 6.4, 9.95], [4.61, 1.18, 6.23]], "Hf": [[2.25, 2.25, 6.81], [3.92, 8.54, 7.29], [10.6, 5.28, 4.46], [1.4, 7.69, 5.71], [9.62, 9.45, 4.45], [3.67, 3.06, 2.5], [9.38, 2.71, 1.47], [6.63, 10.61, 10.5], [10.12, 8.75, 1.51], [10.65, 5.25, 7.73], [5.59, 5.54, 3.63], [9.99, 9.73, 9.51], [3.39, 6.86, 10.34], [5.51, 7.75, 1.55], [9.38, 6.54, 10.27]]}}, "density": {"method": "The volume that VASP's r²SCAN gave after the learned potential's quench.", "known_error": "Against 31 measured amorphous metals it was 3% high on average, and its root-mean-square error in a change was 9%.", "g_per_cm3": 9.69}}